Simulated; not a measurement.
{"material": "amorphous Hf₇₅Y₂₀Si₅ oxynitride with 35% N", "family": "amorphous high-κ oxides", "design": {"base": "Hf", "second": "Y", "second_percent": 20, "third": "Si", "third_percent": 5, "fourth": null, "fourth_percent": 0, "nitrogen": 35}, "nominal_atomic_percent": {"Hf": 28.66, "N": 21.63, "O": 40.16, "Si": 1.91, "Y": 7.64}, "method": "One cell of this glass, which learned potentials quenched from the melt and DFT then relaxed. One cell's values scatter about the glass's. Springs kept the hot anions from pairing. So fast a quench leaves more disorder than a real glass has, and the composition may really crystallise or unmix. VASP then calculated the cells in r²SCAN+rVV10 at one k-point, without spin. A cell counts as relaxed if no force is over 0.15 eV/Å. A learned potential proposes how the ions follow a strain or a field, and directions in which it slides are pinned. That can leave one cell's modulus a fifth too high. The moduli are Voigt's averages, an upper bound. Neighbours are counted within 1.32 times the cation's usual distance to its three nearest anions, and their means are over the cations. The mean bond length averages each kind of bond's median. The formation energy is from the elements' crystals and molecules, whose runs had their own cutoff and k-meshes, with no correction. The electrons' responses are plain r²SCAN's. The spectrum is of independent electrons on a finer mesh, with the empty bands raised by HSE06's shift. Tauc's line is fitted where α is 30,000 to 200,000 per cm, and no gap is given where it ends well below the cells' lowest transitions. The index is at 633 nm, from ε∞ in a finite field, with that spectrum's dispersion.", "check_against_measurements": {"summary": "Against measurements on dense films and bulk glasses of oxides and oxynitrides, this method's mean error, and its root-mean-square error in a change, were: density 1% low and 5% (45 cases); Young's modulus 18% low and 21% (29 cases); index 1% high and 3% (34 cases); dielectric constant κ 3% low and 37% (76 cases); Tauc gap 13% low and 23% (31 cases, and 1 with no value). Over amorphous materials of all sorts, they were 1% high and 2% for 50 bond lengths, and 1% high and 13% for 53 coordination numbers. No formation energy or thermal conductivity was compared.", "properties": {"density": {"bar": "met", "least_change_taken_as_resolved": "12%"}, "Young's modulus": {"bar": "missed, with an error in a change of 21% (23% among films), against a bar of 11% and 64% for predicting no change", "least_change_taken_as_resolved": "26%"}, "refractive index": {"bar": "missed, with an error in a change of 4.1% among films, against a bar of 3.5% and 19% for predicting no change", "least_change_taken_as_resolved": "7%"}, "dielectric constant κ": {"bar": "missed, with an error in a change of 37% (45% among films), against a bar of 15% and 90% for predicting no change", "least_change_taken_as_resolved": "57%"}, "Tauc gap": {"bar": "missed, with an error in a change of 23%, against a bar of 9% and 39% for predicting no change", "least_change_taken_as_resolved": "26%"}, "mean bond length": {"bar": "missed, with an error in a change of 2.7% among films, against a bar of 2% and 22% for predicting no change", "least_change_taken_as_resolved": "4%"}, "mean coordination number": {"bar": "missed, with an error in a change of 13% (15% among films), against a bar of 10% and 69% for predicting no change", "least_change_taken_as_resolved": "17%"}}}, "atoms_in_the_cell": {"Hf": 29, "N": 22, "O": 41, "Si": 2, "Y": 8}, "density_g_per_cm3": 8.841, "youngs_modulus_gpa": 141.999, "mean_coordination": 6.103, "mean_bond_length_angstrom": 2.17, "formation_energy_ev_per_atom": -2.989, "static_dielectric_constant": 24.43, "refractive_index": 2.321, "tauc_gap_ev": 3.56, "bulk_modulus_gpa": 143.075, "shear_modulus_gpa": 53.2, "electronic_dielectric_constant": 5.124, "hse06_gap_between_levels_at_gamma_ev": 3.477, "failures": [], "structure_from_the_learned_potential": {"cubic_cell_side_angstrom": 10.904, "positions_angstrom": {"Hf": [[5.963, 6.304, 3.096], [1.357, 4.782, 7.744], [4.606, 1.201, 7.674], [9.222, 3.24, 9.66], [8.329, 6.452, 9.208], [4.831, 4.021, 5.33], [3.25, 9.566, 9.392], [3.738, 6.265, 10.839], [1.778, 2.851, 5.182], [6.262, 3.87, 8.312], [9.085, 8.396, 6.281], [1.639, 0.039, 7.19], [2.968, 3.849, 2.43], [6.978, 1.249, 5.47], [0.813, 9.901, 1.18], [5.038, 9.178, 5.362], [10.057, 1.985, 6.745], [8.259, 0.513, 0.883], [0.754, 4.623, 0.133], [0.083, 2.274, 1.997], [8.72, 5.114, 1.726], [6.873, 9.676, 8.219], [9.324, 8.105, 1.715], [10.226, 10.827, 4.236], [9.73, 10.24, 9.232], [1.257, 1.536, 9.95], [6.042, 3.599, 0.379], [5.416, 1.791, 2.863], [2.774, 0.473, 4.013]], "N": [[10.674, 6.264, 1.768], [7.754, 9.579, 1.869], [0.787, 1.041, 5.443], [2.813, 1.025, 8.73], [3.227, 9.501, 4.382], [2.031, 8.173, 1.14], [1.02, 3.544, 3.437], [8.962, 1.297, 5.264], [10.261, 8.983, 0.058], [5.882, 2.574, 6.722], [6.612, 1.616, 1.126], [9.379, 8.119, 8.344], [7.601, 4.323, 10.002], [4.981, 6.994, 1.371], [1.651, 2.825, 0.713], [2.302, 5.501, 1.321], [3.598, 2.524, 4.088], [5.911, 8.381, 3.693], [9.881, 3.59, 0.79], [10.895, 0.865, 8.272], [6.238, 0.102, 3.943], [4.387, 2.97, 1.358]], "O": [[10.898, 9.32, 5.795], [9.078, 4.446, 3.596], [8.533, 10.468, 7.478], [3.214, 1.04, 6.127], [8.615, 3.203, 7.597], [7.762, 10.03, 10.082], [3.141, 9.491, 7.266], [7.32, 5.619, 7.634], [2.702, 4.14, 6.404], [8.452, 9.497, 4.518], [9.397, 6.539, 5.596], [8.24, 6.857, 0.293], [0.522, 3.382, 9.153], [10.754, 0.697, 0.307], [5.355, 2.372, 9.423], [4.828, 4.825, 7.277], [3.733, 7.621, 9.293], [6.811, 8.376, 6.604], [3.944, 0.359, 2.337], [9.427, 0.98, 2.548], [8.713, 1.37, 9.934], [1.588, 6.908, 3.666], [8.006, 6.823, 2.801], [6.74, 4.684, 1.913], [2.329, 10.797, 0.042], [6.4, 2.866, 4.273], [5.005, 4.994, 9.987], [4.235, 5.08, 3.582], [0.09, 3.833, 6.241], [1.085, 0.464, 2.832], [10.166, 5.542, 9.479], [6.598, 7.798, 9.158], [6.287, 5.453, 5.016], [4.631, 9.617, 0.258], [1.937, 5.599, 9.559], [1.088, 6.598, 7.137], [1.17, 9.492, 8.828], [5.845, 10.753, 6.622], [10.615, 9.209, 2.826], [4.173, 7.448, 5.909], [5.109, 10.542, 8.958]], "Si": [[7.124, 9.603, 3.458], [1.419, 6.825, 1.999]], "Y": [[6.473, 8.408, 0.331], [10.856, 5.47, 4.191], [3.948, 8.904, 2.223], [2.07, 7.982, 5.618], [4.398, 0.958, 0.1], [8.15, 4.702, 5.665], [0.472, 7.508, 9.344], [5.293, 6.837, 7.624]]}}, "structure_relaxed_by_dft": {"cubic_cell_side_angstrom": 10.907, "positions_angstrom": {"Hf": [[5.965, 6.3, 3.103], [1.288, 4.803, 7.751], [4.596, 1.193, 7.69], [9.228, 3.256, 9.652], [8.318, 6.45, 9.196], [4.837, 4.023, 5.337], [3.27, 9.563, 9.416], [3.737, 6.248, 10.82], [1.773, 2.866, 5.213], [6.235, 3.876, 8.312], [9.095, 8.397, 6.275], [1.655, 0.009, 7.192], [2.981, 3.857, 2.448], [6.993, 1.239, 5.497], [0.808, 9.907, 1.191], [5.046, 9.204, 5.384], [10.05, 1.951, 6.746], [8.264, 0.524, 0.884], [0.774, 4.618, 0.13], [0.08, 2.288, 2.013], [8.7, 5.115, 1.679], [6.885, 9.683, 8.24], [9.326, 8.099, 1.717], [10.231, 10.82, 4.232], [9.724, 10.255, 9.247], [1.247, 1.523, 9.952], [6.048, 3.592, 0.371], [5.44, 1.786, 2.88], [2.771, 0.487, 4.016]], "N": [[10.685, 6.261, 1.744], [7.752, 9.585, 1.864], [0.78, 1.048, 5.453], [2.815, 0.994, 8.748], [3.217, 9.518, 4.395], [2.026, 8.177, 1.108], [1.021, 3.547, 3.45], [8.975, 1.275, 5.241], [10.259, 8.979, 0.056], [5.863, 2.585, 6.733], [6.618, 1.628, 1.134], [9.363, 8.143, 8.345], [7.612, 4.35, 10.012], [4.975, 6.987, 1.367], [1.659, 2.817, 0.725], [2.314, 5.502, 1.317], [3.617, 2.548, 4.113], [5.9, 8.382, 3.692], [9.892, 3.593, 0.784], [0.017, 0.844, 8.272], [6.24, 0.092, 3.969], [4.399, 2.977, 1.366]], "O": [[10.903, 9.322, 5.795], [9.072, 4.465, 3.568], [8.53, 10.514, 7.488], [3.208, 1.047, 6.127], [8.614, 3.178, 7.587], [7.761, 10.034, 10.093], [3.203, 9.504, 7.27], [7.313, 5.609, 7.628], [2.665, 4.173, 6.439], [8.459, 9.478, 4.507], [9.408, 6.547, 5.594], [8.26, 6.853, 0.28], [0.525, 3.373, 9.173], [10.748, 0.683, 0.309], [5.344, 2.368, 9.432], [4.821, 4.839, 7.259], [3.769, 7.623, 9.302], [6.806, 8.39, 6.608], [3.949, 0.375, 2.355], [9.425, 0.978, 2.539], [8.721, 1.376, 9.933], [1.601, 6.915, 3.646], [8.0, 6.83, 2.778], [6.735, 4.681, 1.915], [2.317, 10.795, 0.053], [6.42, 2.852, 4.297], [5.015, 4.993, 9.958], [4.234, 5.102, 3.594], [0.069, 3.812, 6.253], [1.073, 0.458, 2.846], [10.169, 5.525, 9.414], [6.616, 7.791, 9.165], [6.308, 5.439, 5.012], [4.632, 9.631, 0.282], [1.937, 5.604, 9.557], [1.071, 6.627, 7.136], [1.208, 9.464, 8.809], [5.855, 10.773, 6.643], [10.622, 9.19, 2.82], [4.183, 7.46, 5.898], [5.125, 10.534, 8.977]], "Si": [[7.122, 9.595, 3.456], [1.425, 6.826, 1.975]], "Y": [[6.466, 8.406, 0.335], [10.844, 5.484, 4.149], [3.937, 8.898, 2.231], [2.073, 7.966, 5.613], [4.355, 0.976, 0.118], [8.167, 4.694, 5.657], [0.455, 7.522, 9.353], [5.296, 6.844, 7.62]]}}, "run_times": ["melt and quench on the learned potential PET-MAD-S 1.6 (with VASP's single points, to correct its pressure), 6 runs (97 to 102 atoms): 7,906 to 17,870 s each on 4 vCPUs (AMD EPYC).", "r²SCAN+rVV10 relaxation in VASP, 6 runs (97 to 102 atoms): 402 to 1,703 s each on 16 vCPUs (AMD EPYC, Intel Xeon).", "r²SCAN response to a field in VASP, 4 runs (97 to 102 atoms): 1,868 to 3,359 s each on 16 vCPUs (AMD EPYC, Intel Xeon).", "r²SCAN+rVV10 force constants in VASP, 4 runs (97 to 102 atoms): 589 to 887 s each on 16 vCPUs (AMD EPYC, Intel Xeon).", "r²SCAN+rVV10 elastic constants in VASP, 6 runs (97 to 102 atoms): 1,037 to 1,688 s each on 16 vCPUs (AMD EPYC).", "HSE06 levels in VASP, 4 runs (97 to 102 atoms): 201 to 364 s each on 16 vCPUs (AMD EPYC, Intel Xeon).", "r²SCAN optical spectrum in VASP, 4 runs (97 to 102 atoms): 549 to 842 s each on 16 vCPUs (AMD EPYC, Intel Xeon)."]}